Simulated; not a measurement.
{"material": "amorphous Fe₈₂.₆B₁₃.₃Si₃.₁Cu₁", "nominal_atomic_percent": {"B": 13.3, "Cu": 1.0, "Fe": 82.6, "Si": 3.1}, "how_its_cells_were_made": "The learned potential PET-OMat-S 1.0 cooled 4 melts of about 98 atoms (starting temperature 2400 to 2800 K) at 66 to 76 K/ps, with its pressure corrected to DFT's, to 45% of their starting temperature, and then to 300 K in a few ps. VASP, in r²SCAN at one k-point, with collinear spin from a ferromagnetic start, then relaxed each glass's atoms and volume at 0 K. So fast a quench leaves more disorder than a real glass has, and the composition may really crystallise or unmix.", "cell": "Number 3 of 4. One cell's values scatter about the glass's.", "atoms_in_the_cell": {"B": 13, "Cu": 1, "Fe": 81, "Si": 3}, "structure": {"method": "A learned potential's quench, relaxed in r²SCAN by VASP.", "cubic_cell_side_angstrom": 10.271, "positions_angstrom": {"B": [[0.11, 8.76, 4.52], [4.39, 6.15, 3.36], [2.1, 10.15, 1.22], [6.08, 1.22, 5.24], [2.63, 9.89, 9.72], [4.52, 1.95, 2.14], [7.2, 6.62, 9.26], [7.25, 4.37, 4.05], [9.65, 2.52, 3.06], [5.52, 9.71, 1.01], [0.64, 4.76, 10.05], [5.81, 3.6, 10.2], [9.57, 8.88, 0.83]], "Cu": [[5.68, 2.52, 8.43]], "Fe": [[1.55, 1.52, 10.03], [2.31, 9.97, 7.57], [2.08, 4.1, 1.14], [6.1, 7.88, 0.23], [8.49, 9.64, 7.61], [6.69, 4.86, 8.24], [1.74, 8.1, 5.8], [3.75, 3.85, 6.86], [0.76, 1.84, 4.43], [8.48, 4.25, 2.2], [10.19, 3.04, 0.98], [0.89, 6.9, 3.85], [0.17, 5.74, 1.67], [3.73, 4.07, 2.89], [7.65, 9.58, 1.44], [7.68, 0.13, 5.55], [4.51, 5.73, 1.15], [3.98, 2.96, 0.46], [7.34, 8.41, 3.78], [2.14, 3.74, 8.81], [6.41, 5.87, 2.89], [1.49, 9.64, 3.41], [3.6, 8.32, 0.8], [8.61, 6.69, 7.76], [6.13, 3.4, 2.16], [3.33, 8.04, 3.98], [8.84, 8.07, 5.61], [9.39, 1.99, 6.19], [3.92, 0.63, 0.64], [2.57, 6.24, 2.36], [8.17, 6.96, 1.36], [8.73, 6.16, 3.75], [2.89, 5.69, 4.92], [0.51, 5.57, 8.16], [4.51, 9.3, 8.95], [8.2, 1.72, 1.82], [0.97, 4.2, 3.44], [9.15, 0.26, 3.78], [8.8, 4.26, 7.21], [2.68, 6.0, 7.4], [10.2, 6.08, 5.88], [7.81, 3.14, 10.04], [8.38, 8.33, 9.53], [0.63, 9.5, 9.71], [1.03, 4.04, 6.27], [1.29, 8.15, 1.51], [4.66, 6.89, 8.97], [2.36, 7.97, 8.82], [7.9, 1.75, 8.01], [10.13, 3.06, 8.74], [5.47, 7.1, 4.89], [4.06, 8.21, 6.64], [3.59, 1.45, 8.7], [6.5, 7.94, 7.5], [6.67, 5.33, 0.46], [6.72, 3.06, 6.16], [8.89, 5.19, 9.84], [5.27, 9.56, 4.89], [6.24, 0.55, 2.96], [7.35, 5.72, 5.77], [0.35, 10.18, 5.89], [0.22, 8.23, 7.63], [4.35, 4.62, 9.05], [6.14, 1.54, 0.59], [5.85, 0.1, 7.18], [3.85, 10.16, 2.82], [6.72, 10.11, 9.37], [9.53, 8.3, 2.77], [5.31, 8.11, 2.52], [7.6, 2.3, 4.06], [1.82, 1.96, 6.93], [5.22, 4.52, 4.73], [9.0, 0.79, 10.01], [2.31, 1.85, 2.43], [4.71, 2.07, 4.09], [4.32, 1.67, 6.36], [0.12, 0.48, 1.74], [2.88, 0.24, 5.14], [2.38, 6.04, 10.09], [9.17, 3.96, 4.79], [0.1, 7.11, 9.93]], "Si": [[5.04, 5.86, 6.81], [2.75, 3.06, 4.85], [0.11, 0.78, 8.07]]}}, "density": {"method": "The volume that VASP's r²SCAN gave after the learned potential's quench.", "known_error": "Against 31 measured amorphous metals it was 3% high on average, and its root-mean-square error in a change was 9%.", "g_per_cm3": 7.37}}